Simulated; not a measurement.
{"formula": "Na2U3S8", "space_group": "C2/m", "property": "magnetic ordering temperature, exchange couplings and magnons", "method": {"name": "r²SCAN+rVV10 fit to collinear orders' energies, with a classical Monte Carlo", "program": "The DFT code and UppASD 6.0.2", "known_error": "Our tests had too few crystals with such spins to give its error."}, "notes": ["These values belong to the calculated collinear order, which may well not be the real one, and another order would have others.", "The Curie–Weiss temperature is much rougher than an ordering temperature, and can have the wrong sign where couplings compete.", "An element's sites are numbered as they come in the structure.", "The remaining notes are on the crystal's structure and ground state.", "A partly filled 5f shell has several states in r²SCAN, and a calculation can end in one that is up to 0.1 eV per atom above the lowest, with another gap and another ranking of the magnetic orders.", "The ground state's moments on uranium are the spins alone, without the orbital moments that spin–orbit coupling brings. The real moments on uranium, and their order, may be quite different, or they may vanish.", "r²SCAN puts the filled 5f levels of uranium too high and the empty ones too low, so the real gap may be much wider than r²SCAN's.", "With spin–orbit coupling a gap in r²SCAN+rVV10 is usually too narrow, so it needn't be nearer the real one than the gap without.", "r²SCAN+rVV10 can choose the wrong magnetic order, or give one to a crystal that really has none."], "caution": "Some of these results are doubtful; see the notes after them.", "structure": {"cell": {"a": 13.481, "b": 8.045, "c": 6.85, "beta": 108.14}, "sites": [["Na", "4i", 0.2773, 0, 0.8606], ["U", "2a", 0, 0, 0], ["U", "4h", 0, 0.2591, 0.5], ["S", "4i", 0.1076, 0, 0.3991], ["S", "4i", 0.386, 0, 0.5614], ["S", "8j", 0.11, 0.2273, 0.8923]], "relaxed_in": "r²SCAN+rVV10", "starting_structure": "a calculated one from the Alexandria database"}, "values": {"curie_temperature_K": null}, "ground_state": {"method": "r²SCAN+rVV10", "program": "dft", "energy_above_hull_meV_per_atom": 83, "magnetic_order": "ferrimagnetic"}, "notes_on_the_results": {"notes": ["The fit is too poor for any of the figures below to be given as a value. Such a misfit comes from couplings of more than two spins, from orbitals that are filled differently in different orders, or from longer couplings than could be fitted.", "The couplings are from the energies of collinear orders, with the relaxed crystal held. 21 runs were made, in cells of up to 26 atoms, of which 2 are left out, for moments that changed their sizes or directions. The k-meshes have 30 to 60 points.", "They are fitted to E = −Σ J e·e over pairs of unit vectors, so a positive J favours parallel spins. There are 7 couplings, out to 6.8 Å, which take in those of longer bonds. Of the couplings, 4 are too small to tell from none, and taken as none. The fit misses the energies by 4.6 meV per spin, where those energies span 60 meV per spin. The spins are U1 1.1 and U2 1.5 μB, by the orders' net moments. Spin–orbit coupling is left out, and the functional describes the f moments of U badly, so what follows may be far from the truth.", "The chief couplings in meV, each with the first atom's number of such neighbours and how their spins lie: U2–U2 +53.9 (1 at 3.88 Å, parallel), +23.1 (1 at 4.17 Å, parallel); U1–U2 −2.5 (4 at 4.01 Å, opposed).", "All of one atom's couplings add up to: U1 +10.2, U2 +82.1 meV. In such a sum each counts as positive where it favours this order. In the model, parallel spins lie 6.8 meV per spin above this order, with the structure held.", "In the model this order is stable against every small turn, so no spiral, canting or other order lies lower.", "In a classical Monte Carlo (UppASD) it orders at 44 K, against 301 K in mean field. In one direction its order has next to no stiffness, since its layers or chains are hardly coupled or since couplings cancel, and a lone layer or chain of such spins never quite orders. So the Monte Carlo's figure is only an estimate: the temperature at which the order spreads across the finite sample that was simulated, or across one of its layers. Whether and where the real crystal orders would depend on its anisotropy and on quantum fluctuations, which are left out. The Curie–Weiss temperature is +204 K for these classical spins. In a ferrimagnet the Curie–Weiss temperature describes only the susceptibility far above the transition, and says little about the transition itself.", "Magnons, by UppASD's linear spin-wave theory without anisotropy: their band is 219 meV wide, and some spins twist almost freely, at least in one direction, so no stiffness is given for the long waves.", "With the same couplings, quantum spins that all had one S would have mean-field and Curie–Weiss temperatures (S + 1)/S times as large as these classical ones. But the model's moments differ in size, and if the real spins do too, no such factor holds."]}, "run_times": {"this_property": ["r²SCAN+rVV10 single point, 21 runs (spin-polarised): from 14 s (13 atoms, 60 k-points) to 1.9 min (26 atoms, 30 k-points) on 16 vCPUs, summing to 14 min.", "UppASD, classical Heisenberg Monte Carlo temperature scan with the model's ground state and spin waves (3 spins and 6 couplings per cell, supercells of some thousands of spins): 27 s on 16 vCPUs (AMD EPYC).", "Together these used 3.9 vCPU-hours."]}}